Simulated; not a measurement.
{"formula": "Zr3PdZn3", "space_group": "Imm2", "property": "plasma frequency and Fermi velocity", "method": {"name": "r²SCAN", "program": "The DFT code and BoltzTraP2 26.3.1", "known_error": "In our tests on 28 metals, its plasma frequencies missed the measured ones by 13% in the median and were mostly too high, most of all in the magnets Fe and FeSn, at 1.7 and 2.6 times the measured."}, "notes": ["BoltzTraP2 interpolated the bands from 777 irreducible k-points. The sums over the Fermi surface are at 300 K, without spin–orbit coupling. The plasma frequency is Drude's, unscreened. All electrons are taken to have one mean free path λ, which isn't calculated. Correlations that make electrons heavier are left out.", "These are the figures of the magnetic order that is given, and can change much with that order."], "caution": "The crystal's structure or ground state is in some doubt; see the notes after the results.", "structure": {"cell": {"a": 3.217, "b": 4.246, "c": 18.597}, "sites": [["Zr", "2a", 0, 0, 0], ["Zr", "2a", 0, 0, 0.3982], ["Zr", "2b", 0, 0.5, 0.1964], ["Pd", "2b", 0, 0.5, 0.6315], ["Zn", "2a", 0, 0, 0.554], ["Zn", "2a", 0, 0, 0.8392], ["Zn", "2b", 0, 0.5, 0.7675]], "relaxed_in": "r²SCAN", "starting_structure": "a calculated one from the Alexandria database"}, "values": {"plasma_frequency_eV": 2.76, "rms_fermi_velocity_1e5_m_per_s": 2.68, "resistivity_times_mean_free_path_1e-16_ohm_m2": 18.9, "lowest_plasma_frequency_eV": 1.77, "highest_plasma_frequency_eV": 3.18, "resistivity_times_mean_free_path_along_best_axis_1e-16_ohm_m2": 14.6, "resistivity_times_mean_free_path_along_worst_axis_1e-16_ohm_m2": 43.2, "spin_polarisation_of_current_percent": 9}, "ground_state": {"method": "r²SCAN", "program": "dft", "energy_above_hull_meV_per_atom": 79, "magnetic_order": "ferromagnetic"}, "notes_on_the_results": {"notes": ["The plasma frequency is 3.18 eV along b, 3.10 along a and 1.77 along c, with a root mean square of 2.76.", "The resistivity times λ is 14.6 × 10⁻¹⁶ Ω m² along b, 14.9 along a and 43.2 along c, with a harmonic mean of 18.9.", "The mean plasma frequency is 2.03 eV for the majority spin and 1.86 eV for the minority spin, which add in squares. In these sums the two spins have 0.35 and 0.39 states per eV and atom, with root-mean-square velocities of 2.87 and 2.50 × 10⁵ m/s. With one relaxation time, the current's spin polarisation is 9%, in favour of the majority spin.", "The remaining notes are on the crystal's structure and ground state.", "DFT often gives a metal weak moments that the real one lacks, so this one's may not be real."]}, "run_times": {"this_property": ["r²SCAN single point with band energies, 5 runs (7 atoms, 675 k-points, spin-polarised): from 25 s (bands at 120 k-points) to 48 s (bands at 777 k-points) on 16 vCPUs (AMD EPYC), summing to 2.9 min.", "BoltzTraP2, band interpolation and Boltzmann transport, 3 runs (7 atoms, 13 bands): from 4 s (120 irreducible k-points) to 7 s (777 irreducible k-points) on 4 vCPUs (Intel Xeon), summing to 16 s.", "Together these used 47 vCPU-minutes."]}}